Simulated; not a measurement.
{"material": "amorphous SiO₂/largely crystalline HfO₂ with an oxide layer of 75% Sm and 25% Al", "family": "dipole layers between amorphous silica and largely crystalline hafnia", "design": {"dopant": "Sm", "codopant": "Al", "share": 25}, "added_cations_1e14_per_cm2": {"Al": 1.81, "Sm": 5.44}, "method": "Learned potentials made this structure. NEP89 quenched the two films, and PET-MAD relaxed them, and then, with every mass set to 25 u, melted the middle of the stack at 5000 K, held it at 3200 K for 4.5 ps, cooled it to 1400 K in 9 ps and then to 100 K, and relaxed it. r²SCAN in our DFT code at 500 eV (PAW, Γ point, dipole correction) then relaxed it for up to 12 steps, towards 0.12 eV/Å. Atoms tagged 0 stayed where the potentials put them, and those tagged 2 moved as one body. The undoped stacks' and crystalline oxides' values were calculated beforehand in our DFT code, with the same PAW files. A threshold shift is the vacuum step of a blank, which is the same stack with a layer of HfO₂, less this stack's. The learned potential is poor for open 4f shells, so it melted Y in place of Sm, and only the DFT relaxation tells the two apart. There Sm is trivalent, with its 4f electrons held in the core, so their levels are left out of the gap.", "check_against_measurements": "This method missed its check: for six elements, differences between mean shifts were 0.32 V off, where 0.25 was allowed and predicting no change gives 0.44. That supports a large change's direction, and not its size. The other quantities are unchecked. Measured with Al alone, in other stacks: +40 mV for each 10¹⁴/cm² (Suarez-Segovia et al., IEEE Electron Device Letters), and +0.12 V for 0.56 nm of its oxide (Zheng et al., IEEE Transactions on Electron Devices, 2022). No measured shift was compared for Sm.", "limits": "There is no silicon channel, gate metal or fixed charge, and the layer was put at the interface by hand. The potentials have no explicit long-range electrostatics. PET-MAD's energies favour large dipoles more than r²SCAN's do, so it probably exaggerates differences between layers. The slab's free faces can set its gap. The melt's height is fixed by an assumed volume for each oxide, which the added thickness mostly repeats.", "note": "This is one small glass. Its step scatters from glass to glass by 0.6 to 1.2 V, depending on the layer, so only the mean of many is a prediction. A state's shares are as our DFT code divides it among the atoms, and another division would give other shares.", "caution": "Some of these results are doubtful; see the notes after them.", "zero_of_the_shifts": "The blank only adds HfO₂ to HfO₂, which should shift nothing, yet its vacuum step lies 0.26 ± 0.05 V from that of the stack with no layer, for an unknown cause. So the zero of these shifts is unsure by about that much, and those from the blank were mostly more negative than the measured ones.", "threshold_shift_of_all_cells_V": {"mean": -0.41, "standard_error": 0.08, "cells": 128, "mean_from_the_stack_with_no_layer": -0.145}, "r2SCAN": {"vacuum_step_hafnia_less_silica_eV": -0.275, "slab_gap_eV": 4.097, "highest_filled_state_shares": {"O": 0.94, "Si": 0.0, "Hf": 0.06, "Al": 0.0, "Sm": 0.0}, "lowest_empty_state_shares": {"O": 0.44, "Si": 0.0, "Hf": 0.53, "Al": 0.0, "Sm": 0.02}, "threshold_shift_V": -0.179, "largest_force_left_eV_per_angstrom": 0.454, "dopants": {"Al": {"effective_coordination_number": 4.43, "oxygen_bond_angstrom": 1.811, "share_of_its_oxygens_on_Si": 0.56, "share_of_its_oxygens_on_Hf": 0.44}, "Sm": {"effective_coordination_number": 5.27, "oxygen_bond_angstrom": 2.322, "share_of_its_oxygens_on_Si": 0.48, "share_of_its_oxygens_on_Hf": 0.48}}, "Si_O_Si_bridges": 41, "oxygens_on_one_Si": 14, "O_O_bonds": 0}, "structure_from_the_learned_potentials": {"cell_angstrom": [10.5, 10.5, 29.0], "elements": "O O Si Si Si O O O Si O O Si O O Si O Si O Si Si O O O O O Si O Si O O O O Si O Si Si O O Si O O O O Si O O O O O O Si O O Si O O O O O O Si O Si O Si Si O O O Si Si O O O O O O O Hf O O Hf O Hf O Hf Hf O Hf O Hf Hf O O Hf O O O Hf O O O O O O Hf O O Hf O O Hf O O Hf O Hf O Hf O Hf Hf Hf O Hf O Hf O O O Hf O O O O O O O O O Hf O O Hf O Al Sm O O O O O Sm Sm O O O O Sm Sm Sm O O Al", "tags": "11100011100110011011101000011110000000100010011110101111001111101011100022111121112122111221121122212221122111211111211112212211121212112211111211111111111111111111", "positions_angstrom": [[7.696, 7.402, 15.156], [10.362, 1.215, 9.233], [0.586, 6.072, 10.898], [5.177, 0.056, 6.762], [10.236, 8.836, 7.148], [8.065, 0.122, 8.461], [2.627, 3.832, 12.488], [4.172, 0.076, 10.519], [6.249, 1.601, 12.075], [1.141, 4.42, 7.541], [4.697, 5.555, 5.581], [1.308, 3.243, 11.687], [7.64, 5.463, 11.241], [2.021, 5.082, 5.176], [1.091, 3.98, 5.975], [1.525, 6.596, 12.09], [5.318, 3.476, 15.518], [6.965, 6.523, 6.724], [9.375, 10.44, 9.387], [4.698, 4.02, 9.171], [1.192, 6.328, 9.398], [5.476, 10.496, 8.325], [8.001, 6.901, 9.09], [4.266, 1.364, 6.363], [8.49, 2.088, 6.732], [3.159, 6.142, 5.707], [2.283, 10.496, 5.391], [5.124, 0.955, 9.573], [0.463, 4.447, 11.006], [1.801, 2.19, 10.54], [3.594, 7.969, 10.705], [9.384, 10.019, 6.352], [2.674, 8.983, 5.905], [4.204, 9.258, 6.482], [2.622, 1.268, 6.375], [8.585, 3.684, 6.388], [8.774, 4.814, 7.569], [2.877, 6.382, 7.294], [1.463, 1.016, 9.433], [6.706, 0.15, 6.155], [2.934, 7.616, 5.023], [1.292, 8.655, 6.736], [1.777, 10.058, 10.072], [8.154, 0.487, 6.883], [1.854, 2.555, 5.796], [8.998, 10.238, 10.922], [3.205, 4.691, 9.254], [6.351, 4.704, 15.89], [5.292, 4.498, 10.629], [9.471, 7.399, 6.955], [6.442, 4.58, 11.845], [7.084, 4.106, 5.797], [7.452, 8.189, 11.412], [10.437, 3.125, 14.455], [6.396, 1.395, 10.457], [5.911, 2.083, 14.953], [10.009, 3.853, 5.542], [5.543, 4.683, 7.945], [8.958, 9.192, 13.352], [9.729, 6.914, 11.056], [8.159, 6.891, 10.698], [5.68, 5.482, 12.948], [3.046, 9.456, 10.919], [2.164, 1.002, 7.935], [8.082, 9.583, 12.079], [2.068, 5.464, 8.357], [0.431, 2.636, 12.942], [4.544, 2.416, 9.063], [6.915, 3.099, 12.305], [8.352, 6.4, 7.587], [6.032, 5.204, 6.471], [10.206, 9.215, 8.728], [9.522, 3.226, 22.332], [2.016, 10.086, 21.714], [4.56, 0.386, 17.708], [7.785, 4.258, 20.239], [5.121, 9.672, 15.52], [3.602, 7.096, 13.855], [3.459, 8.486, 22.162], [4.882, 1.38, 20.449], [5.318, 3.593, 19.355], [8.662, 5.977, 19.171], [10.101, 8.57, 23.977], [6.099, 3.533, 21.28], [2.047, 1.491, 23.638], [3.228, 1.45, 21.976], [6.225, 0.707, 16.395], [5.199, 5.622, 21.207], [6.635, 4.125, 17.921], [4.276, 3.268, 22.128], [8.834, 1.307, 22.128], [0.839, 0.042, 20.012], [1.688, 0.028, 17.771], [6.958, 4.642, 22.873], [6.133, 10.412, 21.036], [4.023, 4.238, 14.903], [9.913, 6.92, 22.091], [7.36, 7.633, 23.904], [6.084, 6.506, 22.952], [2.479, 9.368, 15.378], [10.027, 10.061, 21.837], [1.652, 3.442, 21.839], [2.128, 8.538, 23.792], [6.951, 2.062, 22.217], [2.813, 1.699, 15.013], [0.773, 6.812, 23.552], [1.87, 6.702, 21.854], [4.963, 3.03, 17.044], [5.554, 7.3, 19.893], [2.687, 4.951, 20.143], [2.039, 4.917, 23.862], [1.37, 1.772, 16.621], [4.308, 7.164, 16.672], [2.353, 1.622, 20.039], [8.896, 1.524, 18.709], [6.608, 6.126, 18.617], [8.867, 5.13, 22.093], [1.198, 5.31, 18.235], [4.084, 2.074, 18.719], [0.714, 8.54, 19.746], [1.708, 6.75, 19.638], [3.17, 5.062, 22.153], [0.659, 3.274, 23.533], [8.584, 4.729, 17.639], [8.529, 8.429, 22.498], [10.043, 1.309, 23.82], [3.61, 9.061, 16.893], [10.234, 5.176, 20.273], [9.771, 10.292, 18.496], [7.526, 10.223, 22.496], [0.282, 8.789, 17.502], [10.063, 5.1, 23.873], [10.198, 1.735, 20.394], [5.544, 8.278, 21.715], [7.662, 6.909, 21.142], [3.526, 7.757, 20.127], [4.089, 6.653, 23.214], [4.455, 10.41, 22.4], [0.046, 2.586, 18.046], [7.77, 0.848, 20.171], [1.148, 3.62, 19.566], [6.1, 9.138, 19.443], [2.48, 3.015, 17.879], [0.835, 10.159, 23.426], [9.506, 7.271, 17.935], [8.537, 8.986, 15.037], [9.27, 5.966, 15.824], [10.174, 8.763, 15.654], [0.872, 6.45, 15.305], [2.61, 9.604, 12.504], [7.294, 2.129, 17.651], [9.314, 4.231, 14.538], [5.572, 6.732, 14.879], [2.408, 5.656, 16.452], [2.048, 7.725, 17.716], [7.807, 10.231, 16.018], [1.358, 3.749, 15.187], [7.002, 0.215, 12.617], [3.878, 0.136, 13.917], [1.521, 8.011, 13.882], [3.703, 6.167, 11.9], [4.761, 1.618, 12.645], [10.312, 1.78, 15.375], [2.753, 3.261, 14.16]]}, "structure_after_r2SCAN": {"cell_angstrom": [10.5, 10.5, 29.0], "elements": "O O Si Si Si O O O Si O O Si O O Si O Si O Si Si O O O O O Si O Si O O O O Si O Si Si O O Si O O O O Si O O O O O O Si O O Si O O O O O O Si O Si O Si Si O O O Si Si O O O O O O O Hf O O Hf O Hf O Hf Hf O Hf O Hf Hf O O Hf O O O Hf O O O O O O Hf O O Hf O O Hf O O Hf O Hf O Hf O Hf Hf Hf O Hf O Hf O O O Hf O O O O O O O O O Hf O O Hf O Al Sm O O O O O Sm Sm O O O O Sm Sm Sm O O Al", "tags": "11100011100110011011101000011110000000100010011110101111001111101011100022111121112122111221121122212221122111211111211112212211121212112211111211111111111111111111", "positions_angstrom": [[8.375, 7.15, 15.009], [10.371, 1.203, 9.305], [0.751, 5.975, 10.977], [5.177, 0.056, 6.762], [10.236, 8.836, 7.148], [8.065, 0.122, 8.461], [3.026, 3.703, 12.366], [4.223, 0.112, 10.578], [6.332, 1.552, 12.082], [1.141, 4.42, 7.541], [4.697, 5.555, 5.581], [1.662, 3.153, 11.662], [7.868, 5.273, 11.073], [2.021, 5.082, 5.176], [1.091, 3.98, 5.975], [1.771, 6.543, 12.07], [6.066, 3.141, 15.298], [6.965, 6.523, 6.724], [9.372, 10.431, 9.397], [4.719, 3.985, 9.145], [1.199, 6.266, 9.433], [5.476, 10.496, 8.325], [8.11, 6.908, 9.113], [4.266, 1.364, 6.363], [8.49, 2.088, 6.732], [3.159, 6.142, 5.707], [2.283, 10.496, 5.391], [5.14, 0.958, 9.57], [0.677, 4.364, 11.165], [1.992, 2.237, 10.353], [3.657, 8.008, 10.428], [9.384, 10.019, 6.352], [2.674, 8.983, 5.905], [4.204, 9.258, 6.482], [2.622, 1.268, 6.375], [8.585, 3.684, 6.388], [8.774, 4.814, 7.569], [2.877, 6.382, 7.294], [1.486, 1.024, 9.419], [6.706, 0.15, 6.155], [2.934, 7.616, 5.023], [1.292, 8.655, 6.736], [1.804, 10.075, 10.058], [8.154, 0.487, 6.883], [1.854, 2.555, 5.796], [8.934, 10.175, 10.909], [3.252, 4.706, 9.246], [7.049, 4.396, 15.71], [5.442, 4.407, 10.55], [9.471, 7.399, 6.955], [6.638, 4.468, 11.717], [7.084, 4.106, 5.797], [7.583, 8.002, 11.519], [11.166, 2.608, 14.385], [6.407, 1.408, 10.458], [6.684, 1.754, 14.702], [10.009, 3.853, 5.542], [5.543, 4.683, 7.945], [9.021, 9.283, 13.387], [9.876, 6.8, 11.172], [8.332, 6.775, 10.708], [5.966, 5.423, 12.804], [3.088, 9.447, 10.84], [2.164, 1.002, 7.935], [8.116, 9.475, 12.105], [2.068, 5.464, 8.357], [0.942, 2.247, 12.8], [4.566, 2.392, 9.01], [7.083, 3.002, 12.258], [8.352, 6.4, 7.587], [6.032, 5.204, 6.471], [10.206, 9.215, 8.728], [10.329, 2.798, 22.141], [2.823, 9.658, 21.522], [5.273, 0.037, 17.565], [8.562, 3.854, 20.062], [5.85, 9.215, 15.441], [4.232, 7.429, 13.561], [4.266, 8.058, 21.97], [5.708, 1.0, 20.252], [6.06, 3.259, 19.15], [9.458, 5.538, 19.005], [10.908, 8.142, 23.785], [6.899, 3.116, 21.079], [2.854, 1.063, 23.447], [4.035, 1.022, 21.784], [6.862, 0.437, 16.259], [5.994, 5.205, 21.017], [7.39, 3.754, 17.72], [5.083, 2.84, 21.937], [9.64, 0.879, 21.936], [1.633, -0.397, 19.812], [2.53, -0.452, 17.772], [7.764, 4.214, 22.681], [6.94, 10.011, 20.85], [4.722, 3.782, 14.677], [10.72, 6.492, 21.9], [8.166, 7.205, 23.712], [6.891, 6.078, 22.76], [3.098, 9.091, 15.422], [10.834, 9.633, 21.646], [2.458, 3.014, 21.647], [2.935, 8.11, 23.601], [7.753, 1.624, 21.988], [3.596, 1.183, 14.908], [1.58, 6.384, 23.36], [2.677, 6.274, 21.662], [5.75, 2.578, 16.811], [6.341, 6.894, 19.709], [3.46, 4.507, 19.938], [2.846, 4.489, 23.67], [2.207, 1.256, 16.44], [4.997, 6.759, 16.56], [3.156, 1.233, 19.864], [9.656, 1.033, 18.441], [7.42, 5.741, 18.43], [9.674, 4.702, 21.902], [1.859, 4.864, 18.095], [4.839, 1.739, 18.571], [1.452, 8.08, 19.572], [2.474, 6.302, 19.474], [3.977, 4.635, 21.961], [1.466, 2.846, 23.341], [9.345, 4.277, 17.498], [9.336, 8.001, 22.307], [10.85, 0.881, 23.629], [4.309, 8.689, 16.877], [11.007, 4.719, 20.138], [10.575, 9.82, 18.294], [8.333, 9.795, 22.305], [1.034, 8.311, 17.334], [10.87, 4.672, 23.682], [10.979, 1.296, 20.168], [6.35, 7.85, 21.523], [8.463, 6.493, 20.955], [4.31, 7.346, 19.942], [4.896, 6.225, 23.022], [5.262, 9.982, 22.208], [0.835, 2.09, 17.855], [8.596, 0.381, 19.96], [1.877, 3.158, 19.4], [6.841, 8.739, 19.254], [3.244, 2.623, 17.666], [1.642, 9.731, 23.235], [10.224, 6.849, 17.722], [9.085, 8.776, 15.052], [9.872, 5.544, 15.645], [10.776, 8.536, 15.487], [1.522, 6.105, 15.197], [2.747, 9.516, 12.436], [8.012, 1.769, 17.513], [10.015, 3.673, 14.541], [6.197, 6.709, 14.712], [3.089, 5.082, 16.279], [2.797, 7.271, 17.583], [8.48, 9.934, 16.2], [2.137, 3.188, 14.978], [6.837, -0.01, 12.521], [4.537, -0.503, 13.71], [1.834, 7.949, 13.894], [3.998, 6.231, 11.728], [4.856, 1.698, 12.727], [11.114, 1.212, 15.24], [3.609, 2.668, 13.802]]}, "notes_on_the_results": {"known_limit": "Where our DFT code holds a lanthanide's 4f shell in the core, it uses pslibrary's PAW files with an added f projector. That projector was set by agreement with VASP, so a repeat in VASP isn't wholly independent. "}, "run_times": ["melt and quench of 2 cells with the learned potential PET-MAD, 64 runs (164 atoms): 2,030 to 4,439 s each on 4 vCPUs (AMD EPYC, Intel Xeon).", "r²SCAN relaxation in our DFT code, 128 runs (164 atoms): 111 to 1,265 s each on 16 vCPUs (AMD EPYC, Intel Xeon).", "HSE06 single point in our DFT code, 4 runs (164 atoms): 467 to 897 s each on 16 vCPUs (AMD EPYC, Intel Xeon)."]}